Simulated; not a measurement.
{"formula": "Tl5I5Br", "space_group": "C2/m", "property": "plasma frequency and Fermi velocity", "method": {"name": "r²SCAN+rVV10", "program": "The DFT code and BoltzTraP2 26.3.1", "known_error": "In our tests on 28 metals, its plasma frequencies missed the measured ones by 13% in the median and were mostly too high, most of all in the magnets Fe and FeSn, at 1.7 and 2.6 times the measured."}, "notes": ["BoltzTraP2 interpolated the bands from 396 irreducible k-points. The sums over the Fermi surface are at 300 K, without spin–orbit coupling. The plasma frequency is Drude's, unscreened. All electrons are taken to have one mean free path λ, which isn't calculated. Correlations that make electrons heavier are left out."], "structure": {"cell": {"a": 15.115, "b": 6.637, "c": 9.468, "beta": 108.22}, "sites": [["Tl", "2a", 0, 0, 0], ["Tl", "4i", 0.3423, 0, 0.671], ["Tl", "4i", 0.34, 0, 0.1712], ["I", "2d", 0, 0.5, 0.5], ["I", "4i", 0.1686, 0, 0.83], ["I", "4i", 0.17, 0, 0.3389], ["Br", "2b", 0, 0.5, 0]], "relaxed_in": "r²SCAN+rVV10", "starting_structure": "a calculated one from the Alexandria database"}, "values": {"plasma_frequency_eV": 1.8, "rms_fermi_velocity_1e5_m_per_s": 3.78, "resistivity_times_mean_free_path_1e-16_ohm_m2": 59.2, "lowest_plasma_frequency_eV": 0.91, "highest_plasma_frequency_eV": 2.73, "resistivity_times_mean_free_path_along_best_axis_1e-16_ohm_m2": 26.2, "resistivity_times_mean_free_path_along_worst_axis_1e-16_ohm_m2": 238}, "ground_state": {"method": "r²SCAN+rVV10", "program": "dft", "energy_above_hull_meV_per_atom": 67, "magnetic_order": "none"}, "notes_on_the_results": {"notes": ["The plasma frequency is 2.73 eV along b, 1.21 at 12° from c and 0.91 at 12° from the normal to the bc plane, with a root mean square of 1.80. On their own k-mesh, these sums have 0.36 states per eV and atom at the Fermi level.", "The resistivity times λ is 26.2 × 10⁻¹⁶ Ω m² along b, 120 at 9° from c and 238 at 9° from the normal to the bc plane, with a harmonic mean of 59.2.", "The remaining notes are on the crystal's structure and ground state.", "The ground state's Fermi level lies about 0.5 eV below a gap of about 2.0 eV, with 1 hole between them for every 11 atoms."]}, "run_times": {"this_property": ["r²SCAN+rVV10 single point with band energies, 5 runs (11 atoms, 120 k-points): from 22 s (bands at 57 k-points) to 1.7 min (bands at 320 k-points) on 16 vCPUs, summing to 4.0 min.", "BoltzTraP2, band interpolation and Boltzmann transport, 3 runs (11 atoms, 4 bands): from 2 s (57 irreducible k-points) to 3 s (396 irreducible k-points) on 4 vCPUs (AMD EPYC), summing to 7 s.", "Together these used 64 vCPU-minutes."]}}